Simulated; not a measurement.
{"formula": "La2Cu3", "space_group": "Cmcm", "property": "orbital make-up of the electronic states", "method": {"name": "r²SCAN, with Löwdin's projections of the states", "program": "our DFT code", "known_error": "In our tests on 61 crystals, our DFT code and VASP agreed within 0.05 eV on a centre and 1 point on a share nine times in ten, but another choice of orbitals often changes a share by 10 to 60% of itself, and typically moves a centre by 0.1 eV, or by 0.3 for an early metal's d and 0.7 for a metal's p."}, "notes": ["Our DFT code projects the states on free atoms' orbitals, made orthogonal by Löwdin's method, and our own script averages over energy, so counts and shares are approximate.", "A shell's centre is the mean energy of the middle 80% of its filled states, over all its element's atoms, and its marks are the means around their 10% and 90% points. Its count includes its share of the bonds, so a formally empty shell has one too.", "Energies are from the Fermi level, and states are counted down to −12 eV, or −17 for La 5d. A shell may have gaps between its marks, so its centre is a mean and needn't be a level. Weight in a distant band can pull a mark far out, and the centre too.", "Densities of states are of both spins, and are converged to about 5%, except beside narrow peaks and in dips. Those at the Fermi level are averaged over about 0.1 eV, so beside a steep edge they take in its tail.", "The rest of the states lies in shells that aren't named, such as most elements' outer s, or in no orbital, as between the atoms. Most metals' empty p shells aren't projected on, so their neighbours' counts and shares take in part of that weight.", "The d shell of La is wide enough to take in part of the neighbours' states, so its weight in the filled states and at the Fermi level can be too high.", "The f shell of La is empty in the free atom, so its count is mixed in from other states, and its weight in the filled states and at the Fermi level depends much on the projection."], "caution": "The crystal's structure or ground state is in some doubt; see the notes after the results.", "structure": {"cell": {"a": 3.873, "b": 26.856, "c": 4.317}, "sites": [["La", "4c", 0, 0.069, 0.25], ["La", "4c", 0, 0.7983, 0.25], ["Cu", "4c", 0, 0.3846, 0.25], ["Cu", "4c", 0, 0.4769, 0.25], ["Cu", "4c", 0, 0.6642, 0.25]], "relaxed_in": "r²SCAN", "starting_structure": "a calculated one from the Alexandria database"}, "values": {"filled_shells": {"La 5d": {"electrons_per_atom": 2.4, "centre_eV": -1.92, "lower_mark_eV": -4.4, "upper_mark_eV": -0.2}, "La 4f": {"electrons_per_atom": 0.2, "centre_eV": -1.7, "lower_mark_eV": -3.8, "upper_mark_eV": -0.1}, "Cu 3d": {"electrons_per_atom": 9.7, "centre_eV": -3.21, "lower_mark_eV": -3.9, "upper_mark_eV": -2.5}}, "states_at_the_fermi_level_per_eV_per_atom": 0.72, "mean_states_per_eV_per_atom_in_ranges_from_the_fermi_level": {"−1.5 to 0 eV": 0.55, "−0.3 to 0 eV": 0.72, "0 to 0.3 eV": 0.73, "0 to 1.5 eV": 1.03}, "shares_at_the_fermi_level_percent": {"La 5d": 63, "La 4f": 6, "Cu 3d": 5, "the rest": 26}, "states_at_the_fermi_level_per_eV_per_atom_of_its_element": {"La 5d": 1.12, "La 4f": 0.12, "Cu 3d": 0.065}}, "ground_state": {"method": "r²SCAN", "program": "our DFT code", "energy_above_hull_meV_per_atom": 9, "magnetic_order": "ferromagnetic", "kind_of_order_is_decided_in_this_method": false}, "notes_on_the_results": {"notes": ["Within 1.5 eV of the Fermi level the density of states, per eV and atom and averaged over about 0.1 eV, is highest (1.42) at +0.80 eV. Within 1.5 eV of the Fermi level it is lowest (0.30) at −1.10 eV.", "The remaining notes are on the crystal's structure and ground state.", "The magnetic order is undecided, since a rougher run with opposed spins, which are slight within the atomic spheres, ended near or below parallel spins and wasn't followed up. DFT often gives a metal weak moments that the real one lacks, so this one's may not be real."]}, "run_times": {"this_property": ["Our DFT code, r²SCAN single point with density of states (10 atoms, 648 k-points, 4,335-point k-mesh for the density of states, spin-polarised): 3.4 min on 16 vCPUs (AMD EPYC)."]}}